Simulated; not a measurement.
{"formula": "LaIrAl2", "space_group": "R-3m", "property": "plasma frequency and Fermi velocity", "method": {"name": "r²SCAN", "program": "The DFT code and BoltzTraP2 26.3.1", "known_error": "In our tests on 28 metals, its plasma frequencies missed the measured ones by 13% in the median and were mostly too high, most of all in the magnets Fe and FeSn, at 1.7 and 2.6 times the measured."}, "notes": ["BoltzTraP2 interpolated the bands from 264 irreducible k-points. The sums over the Fermi surface are at 300 K, without spin–orbit coupling. The plasma frequency is Drude's, unscreened. All electrons are taken to have one mean free path λ, which isn't calculated. Correlations that make electrons heavier are left out."], "structure": {"cell": {"a": 4.244, "c": 16.545}, "sites": [["La", "3a", 0, 0, 0], ["Ir", "3b", 0, 0, 0.5], ["Al", "6c", 0, 0, 0.2024]], "relaxed_in": "r²SCAN", "starting_structure": "a calculated one from the Alexandria database"}, "values": {"plasma_frequency_eV": 5.01, "rms_fermi_velocity_1e5_m_per_s": 5.54, "resistivity_times_mean_free_path_1e-16_ohm_m2": 11.5, "lowest_plasma_frequency_eV": 3.11, "highest_plasma_frequency_eV": 5.73, "resistivity_times_mean_free_path_along_best_axis_1e-16_ohm_m2": 9.03, "resistivity_times_mean_free_path_along_worst_axis_1e-16_ohm_m2": 25.1}, "ground_state": {"method": "r²SCAN", "program": "dft", "energy_above_hull_meV_per_atom": 78, "magnetic_order": "none"}, "notes_on_the_results": {"notes": ["The plasma frequency is 5.73 eV in the ab plane and 3.11 along c, with a root mean square of 5.01. On their own k-mesh, these sums have 0.67 states per eV and atom at the Fermi level.", "The resistivity times λ is 9.03 × 10⁻¹⁶ Ω m² in the ab plane and 25.1 along c, with a harmonic mean of 11.5.", "The remaining notes are on the crystal's structure and ground state.", "The crystal lies 78 meV per atom above another structure of this formula, one built by analogy with a form of LaIrIn₂, in space group Cmcm."]}, "run_times": {"this_property": ["r²SCAN single point with band energies, 3 runs (4 atoms, 675 k-points): from 13 s (bands at 133 k-points) to 22 s (bands at 320 k-points) on 4 vCPUs (Intel Xeon), summing to 51 s.", "BoltzTraP2, band interpolation and Boltzmann transport, 2 runs (4 atoms, 3 bands): 4 s (133 irreducible k-points) and 4 s (264 irreducible k-points) on 4 vCPUs (AMD EPYC).", "Together these used 3.9 vCPU-minutes."]}}